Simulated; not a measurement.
{"film": "amorphous In–Ga oxide (In:Ga = 3:1)", "defect": "one added H", "series": "Added H atoms in amorphous In–Ga oxide (In:Ga = 3:1), from site to site", "method": "Plane-wave PAW DFT in our DFT code, at the one k-point (¼, ¼, ¼) and at the film's own fixed lattice. r²SCAN found the structures, with the middle of a smooth cutoff at 330 eV in the searches and then at 540 eV. HSE06, DD-PBE0 and HISS are single points at those structures, at 510 eV. DD-PBE0 has 1/ε∞ = 0.255 of exact exchange, by the film's calculated ε∞, and HISS is a double range-separated hybrid. An even number of electrons was relaxed without spin, and then tested for a lower magnetic state in r²SCAN, but in the hybrids only at saddles with a narrow gap. \"HSE06, relaxed\" is no single point, but has each structure converged again in HSE06. At each charge DFT relaxed starting structures about the site, and for a full shell that stayed there a learned potential proposed more. The lowest form at the site was taken, which needn't be the lowest in the cell. Where hops were searched, it then settled, step by step, into any lower minimum that it reaches with its electrons kept, either over less than 0.2 eV or, if that minimum is no hop away, by a way no higher than its lowest hop. Values are for the settled form unless they say otherwise. H was searched throughout one sphere, of radius 3.5 Å about an O, so its forms lie at different places. At +1 it's a hydroxyl. At −1 it was searched as H⁻ on metal, and separately as a hydroxyl beside two electrons that metals trap within 4.2 Å of the H, and a level takes the lower of those in each method unless it says otherwise. That second search mostly began by drawing two metals together as the O between them made way. It had no learned potential, hops or settling, so how fast its form arises is unknown, and charge 0 wasn't started from it. A formation energy has the Fermi level at the conduction edge, counts O from ½O₂ and H from ½H₂ at rest, and has Kumagai and Oba's correction for a charge's images. A level (q/q′) is the Fermi level at which those charges tie. Levels are counted from the same method's conduction edge in the perfect cell, with its atoms at rest, so a negative one is in the gap and a positive one in the band. That edge is at Γ, from a 2×2×2 mesh. Electrons that spread over more than a quarter of the atoms are the band's, and give no value. Atoms' shares and charges, lengths and harmonic wavenumbers are r²SCAN's. A free energy adds the ideal gas and three modes for each atom that comes or goes, and no other change in the film's vibrations or edges. To see whether the glass itself had relaxed, each full shell's form was undone, with any missing O put back in the best of up to 25 holes. A form one hop away wasn't, and may include such a gain. It's the end of one of the lowest few hops, and others may end lower. In, Ga and Zn count as bonded to O within 2.65, 2.35 and 2.5 Å, and to H within 2.45, 2.2 and 2.25. A bond to O is broken or made if it passes that by 0.15 Å on both sides. Coordinates are in Å from the O, the vacant site, the H or the middle of two H.", "film's_making": "The film is modelled by 8 cubic, periodic and stoichiometric cells of 180 atoms, with no surface and no hydrogen of their own. A learned potential cooled each from a melt, at 10 K/ps from 1,900 to 700 K, at no pressure. r²SCAN relaxed the cells to zero pressure, though a cube keeps a shear stress of about 1 GPa, and aged them: it put a vacancy (neutral, and +2) or a proton at each O, or a hydride beside each metal atom, relaxed, undid that and relaxed again, and kept any form that was over 0.04 eV lower with no O–O or metal–metal bond. A wider search can still find lower ones. A sputtered or ALD film isn't made so, and its structure may differ.", "known_errors": "At 34 sites r²SCAN's search was repeated with twice the effort and another seed. Of their 60 forms, 49 kept their energy within 0.05 eV. Seven came out lower, by up to 0.4 eV (about 30% of r²SCAN's gap), and four higher, by up to 0.75. Forms in five compositions were relaxed again in cells eight times as large, in r²SCAN at the lower cutoff and with no new search. Some bare vacancies then gave their electrons to the band, and fell by 0.4 to 1.5 eV (30% of r²SCAN's gap or more), so the small cell can hold forms that a film wouldn't. They were all three neutral ones whose filled level lay within 0.3 eV of the conduction edge, three of 13 from there to 0.7, and seven of nine at +1 within 0.6, but none of 13 deeper forms. With electrons kept at the defect, 39 levels moved by 0.05 eV (root mean square; 4% of that gap), and 81 formation energies by 0.06, but 20 others, in which more than five atoms move over 0.5 Å, by 0.18 (15%). At the same structures, 16 r²SCAN levels differed in VASP by 0.04 eV, and 40 formation energies by 0.07 (root mean squares; 3 and 5% of the gap). From each method's conduction edge, 29 levels lay on average 0.57 eV higher in r²SCAN than in the RPA with G₀W₀'s edge, and 0.40 higher in HSE06 (19 and 14% of G₀W₀'s gap). DD-PBE0's and HISS's differed from the RPA's by 2 and 5% of it (root mean squares), though their gaps are 17% wider. Those tests were made before the hydroxyl was searched at −1. With about twice the starts its energy stayed within 0.05 eV at 17 of 24 sites, fell at six, by up to 0.3 eV (about 25% of r²SCAN's gap), and rose at one, by 0.4. A site then also starts from the whole cell's other minima, which lowered about one in eight, by a median of 0.3 eV and up to 1.2. Others may be missed by as much. In cells eight times as large, 20 forms with two electrons trapped beside one H were relaxed again too. Five of the nine whose filled level lay over r²SCAN's conduction edge or within 0.3 eV of it gave them to the band, but none of 11 deeper ones. With their electrons kept, their levels moved by 0.05 eV (root mean square; 3% of r²SCAN's gap). With the hydroxyl, 13 r²SCAN levels differed in VASP by 0.02 eV (2% of the gap), and 11 lay on average 0.57 eV over the RPA's, HSE06's 0.36 over, DD-PBE0's 0.04 under and HISS's 0.06 over (19, 12, 1 and 2% of G₀W₀'s gap). The correction for images puts its whole charge at the H, which by a model of two point charges lowers its level by about 0.02 eV.", "lab_check": "We found no measured thermodynamic level or formation energy of this defect in an amorphous film, so those and their trends with composition are unchecked. r²SCAN and HSE06 make H a shallow donor in crystalline ZnO, In₂O₃ and β-Ga₂O₃, as H or muonium is observed to be, while DD-PBE0 and HISS put its (+1/−1) level 0.3 eV under β-Ga₂O₃'s conduction edge. In dense amorphous InGaZnO₄ each method makes the lowest H⁺ stabler than the lowest H⁻ up to the conduction edge, in all eight cells, and in HSE06 no neutral atom was stable at any of 58 sites, as measured carriers and muons imply. A hydroxyl beside two trapped electrons, which was searched after that check, is stabler than the cell's lowest H⁺ at the edge in one of them in DD-PBE0 and HISS, and in none in r²SCAN or HSE06. With no bar set, H⁻'s filled level there (at the 50 or so sites where it stood out from the valence band) was on average 27% shallower in HSE06 than a measured state that grows with H but may be OH's, and 3 to 6% deeper in HISS and DD-PBE0. Five of hydrogen's harmonic wavenumbers in crystalline ZnO and In₂O₃ were 5.3% from measured ones in r²SCAN (root mean square, with the stretches' anharmonicity taken out), which just misses our bar of 5%. HSE06's gap of amorphous InGaZnO₄ is 21% under measured ones, and DD-PBE0's and HISS's are 8 to 9% over.", "cell": {"atoms": "In54 Ga18 O108", "side_Å": 13.27, "film's_density_g/cm³": 6.51}, "site": "cell 1, site 87, an O that was chosen at random, apart from its cell's others, but its defect then led to a lower form of the cell, in which it needn't be a typical one", "cell's_gap_eV": {"r²SCAN": 1.36, "HSE06": 2.37, "DD-PBE0": 3.11, "HISS": 3.34, "HSE06, relaxed": 2.4}, "calculated_static_permittivity_in_the_correction": 15.0, "charges": [{"charge": "+1", "starting_structures": "59, of which 11 went to another place or bonding", "hydrogen_is": "a hydroxyl", "hydrogen": [{"nearest_O_Å": 0.977, "next_O_Å": 2.23, "between_those_O_Å": 3.19, "nearest_O's_metals": "In at 2.20 Å (6 O), In at 2.27 Å (6 O), In at 2.37 Å (5 O)", "Bader_charge_e": 0.59}], "from_the_chosen_site_Å": 2.61, "film's_change": {"furthest_move": "In by 0.75 Å", "move_over_0.5_Å": "1 In", "bonds_broken": "1 In–O", "bonds_made": "1 In–O"}, "atoms_within_3.5_Å_xyz": "H 0.00 0.00 0.00; O -0.32 0.02 0.92; O 1.25 -0.07 -1.85; In -0.90 -2.10 1.05; O -1.84 -1.54 -1.05; In -1.48 1.96 1.03; O 0.50 2.61 0.30; O 2.54 0.22 0.87; In 2.07 1.59 -0.73; O 0.91 -2.65 -0.04; In 1.29 0.96 2.38; O -2.35 1.54 -0.89; In 2.67 -1.62 -0.67; Ga -2.96 -0.13 -1.37", "H's_wavenumbers_cm⁻¹": [3542, 1032, 804], "formation_energy_eV": {"r²SCAN": -1.27, "HSE06": -1.0, "DD-PBE0": -0.68, "HISS": -0.55, "HSE06, relaxed": -0.95}, "of_which_the_images'_correction_in_r²SCAN_eV": 0.09, "to_add_for_a_free_energy_eV": {"for its H, against 0.05 bar of H₂": {"100 °C": 0.45, "250 °C": 0.57}}}, {"charge": "0", "searched_without": "any start from the hydroxyl beside trapped electrons, which with one electron may be a form too, and the lowest", "starting_structures": "2, of which 1 trapped their charge elsewhere in the film and 1 gave electrons to the conduction band", "no_form": "r²SCAN found none here, and the hybrids weren't tried."}, {"charge": "−1", "searched_as": "H⁻ on metal", "starting_structures": "46, of which 9 went to another place or bonding and 9 gave electrons to the conduction band", "hydrogen_is": "H on metal", "hydrogen": [{"nearest_O_Å": 2.613, "its_metals": "Ga at 1.57 Å (3 O), In at 2.37 Å (6 O)", "Bader_charge_e": -0.43}], "from_the_chosen_site_Å": 2.9, "film's_change": {"furthest_move": "O by 2.03 Å", "move_over_0.5_Å": "4 O", "bonds_broken": "2 In–O and 1 Ga–O", "bonds_made": "4 In–O"}, "atoms_within_3.5_Å_xyz": "H 0.00 0.00 0.00; Ga -0.87 -1.29 0.18; In -1.29 1.97 -0.21; O -0.11 2.10 1.55; O -0.83 1.18 -2.29; O -1.49 -1.81 -1.50; O -2.35 -0.88 1.22; O 0.01 -2.74 0.85; In -0.39 -0.73 -3.00; O 1.40 -1.64 -2.31; In 0.76 0.80 3.07; O 0.44 3.14 -0.88; O -3.03 1.15 -0.95", "H's_wavenumbers_cm⁻¹": [1874, 690, 659], "formation_energy_eV": {"r²SCAN": 1.55, "HSE06": 1.35, "DD-PBE0": 1.02, "HISS": 0.75, "HSE06, relaxed": 1.34}, "of_which_the_images'_correction_in_r²SCAN_eV": 0.06, "to_add_for_a_free_energy_eV": {"for its H, against 0.05 bar of H₂": {"100 °C": 0.31}}}, {"charge": "−1", "searched_as": "a hydroxyl beside two trapped electrons", "starting_structures": "97, of which 6 went to another place or bonding, 58 gave electrons to the conduction band and 6 trapped their charge elsewhere in the film", "hydrogen_is": "a hydroxyl", "hydrogen": [{"nearest_O_Å": 0.972, "next_O_Å": 2.16, "between_those_O_Å": 2.94, "nearest_O's_metals": "Ga at 1.90 Å (3 O), In at 2.09 Å (6 O)", "Bader_charge_e": 0.61}], "trapped_electrons": {"of_the_highest_filled_level": "In with 3 O has 20% (and gains 0.64 e), Ga with 3 O has 17% (and gains 0.49 e)", "closest_of_those_metals": "In–Ga at 2.59 Å, against 3.07 in the perfect film"}, "from_the_chosen_site_Å": 2.46, "film's_change": {"furthest_move": "O by 1.80 Å", "move_over_0.5_Å": "6 O, 1 Ga and 3 In", "bonds_broken": "4 In–O and 1 Ga–O", "bonds_made": "4 In–O and 1 Ga–O"}, "atoms_within_3.5_Å_xyz": "H 0.00 0.00 0.00; O 0.62 0.39 -0.64; O -0.27 0.08 2.15; O -1.98 -1.40 0.06; Ga -0.04 0.39 -2.43; In 2.05 1.54 0.37; O 0.92 -2.59 0.80; In -0.86 -1.94 1.96; O -1.84 0.74 -2.14; Ga -2.94 -0.01 -0.66; In -1.34 1.94 1.95; O 0.52 2.74 1.29; O -2.66 1.58 0.31; O 2.60 0.18 1.97; In -0.21 -2.20 -2.50; In 2.83 -1.89 0.37", "H's_wavenumbers_cm⁻¹": [3617, 914, 575], "trapped_electrons'_Kohn–Sham_level_eV": {"r²SCAN": -0.66, "HSE06": -1.3, "DD-PBE0": -2.0, "HISS": -1.93, "HSE06, relaxed": -1.35}, "formation_energy_eV": {"r²SCAN": 0.88, "HSE06": 0.64, "DD-PBE0": 0.31, "HISS": 0.21, "HSE06, relaxed": 0.63}, "of_which_the_images'_correction_in_r²SCAN_eV": 0.04, "relaxed_at_+1,_in_r²SCAN_at_the_lower_cutoff": {"over_the_form_given_at_+1_eV": 0.11, "film's_furthest_atom_from_its_first_place_Å": 0.42}}], "level_(+1/−1)_from_the_conduction_edge_eV": {"r²SCAN": 1.07, "HSE06": 0.82, "DD-PBE0": 0.49, "HISS": 0.38, "HSE06, relaxed": 0.79}, "that_level_with_each_form_at_−1_eV": {"searched as H⁻ on metal": {"r²SCAN": 1.41, "HSE06": 1.18, "DD-PBE0": 0.85, "HISS": 0.65, "HSE06, relaxed": 1.14}, "searched as a hydroxyl beside two trapped electrons": {"r²SCAN": 1.07, "HSE06": 0.82, "DD-PBE0": 0.49, "HISS": 0.38, "HSE06, relaxed": 0.79}}, "stable_charge_at_the_conduction_edge,_before_any_hop": {"r²SCAN": "+1", "HSE06": "+1", "DD-PBE0": "+1", "HISS": "+1", "HSE06, relaxed": "+1"}, "those_methods_agree_on_it": true, "notes": ["Adding this defect and undoing it lowered the cell by 0.35 eV in r²SCAN, so the search began again from the lower cell, in which the chosen O may have moved, and all values are counted from that.", "In the first form at −1, the film doesn't go back once the defect is undone, but in r²SCAN stays 0.80 eV over where it began."], "note_on_the_runs": "A run of rough relaxations has up to four, with the time of all and the steps of the longest.", "run_times": ["rough r²SCAN relaxations of a search, in our DFT code, 59 runs (180 to 181 atoms): 49 to 687 s each on 8 vCPUs (AMD EPYC).", "relaxations with a learned potential, and not DFT, 4 runs (181 atoms): 7 to 8 s each on one shared H100.", "r²SCAN relaxation and single point, in our DFT code, 6 runs (180 to 181 atoms): 183 to 940 s each on 8 vCPUs (AMD EPYC, Intel Xeon).", "rough r²SCAN relaxations of a search, in our DFT code, 31 runs (180 to 181 atoms): 83 to 4,257 s each on 4 vCPUs (AMD EPYC, Intel Xeon).", "single points in HSE06, DD-PBE0, HISS, with the search for lower states, in our DFT code, 3 runs (181 atoms): 43 to 44 s each on one H100.", "HSE06 relaxation and single point, in our DFT code, 3 runs (181 atoms): 25 to 35 s each on one H100.", "r²SCAN force constants by finite differences, in our DFT code, 3 runs (181 atoms): 196 to 1,111 s each on 8 vCPUs (AMD EPYC, Intel Xeon).", "the molecule H₂ in each method, in our DFT code (2 atoms): 44 s on one H200.", "rough r²SCAN relaxations of a search, in our DFT code (180 atoms): 10 s on one H200.", "single points in HSE06, DD-PBE0, HISS, with the search for lower states, in our DFT code (180 atoms): 809 s on 16 vCPUs (AMD EPYC).", "HSE06 relaxation and single point, in our DFT code (180 atoms): 444 s on 16 vCPUs (AMD EPYC).", "single points in r²SCAN, HSE06, DD-PBE0, HISS, with the search for lower states, in our DFT code (180 atoms): 8,874 s on 32 vCPUs (Intel Xeon).", "single points in HSE06, with the search for lower states, in our DFT code (180 atoms): 1,036 s on 32 vCPUs (AMD EPYC).", "r²SCAN relaxation and single point, in our DFT code (180 atoms): 19 s on one H200."]}